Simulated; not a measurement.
{"series": "Interstitial He at the 90° Shockley partial (double period) in diamond-cubic elements", "what_changes": "the host", "about": "These values are gathered from the members' own records, and the series may have further members that aren't given here. A pair of members is compared in the methods that have both. The methods disagree on it if two put it in opposite orders, each by more than any stated margin, and it's otherwise too close to tell if one is within that margin. Signs are counted likewise. A percentage is null where the mean size is within the margin. Agreement between methods doesn't show that they're right.", "quantities": [{"quantity": "the binding energy at the best place found, with the Fermi level at mid-gap unless a note says otherwise, in eV (positive for attraction)", "methods_and_checks": ["Plane-wave PAW DFT, on periodic arrays of dislocations 1 to 4 nm apart. r²SCAN relaxed the structures, and the other methods are single points. This kind of calculation missed its small check against measurements. In Si, r²SCAN binds neutral O 44% and neutral B 90% more strongly than measured, and neutral Au 53% more weakly, though measurements average over sites. A weaker check of sites, mostly against images of nitride alloys, passed with 9 of 10: in eight cases in GaN, AlN and diamond (four from one experiment) r²SCAN puts the solute on the observed side of the core, as its size alone would, and in GaN it picks the dislocation that gathers more Al, but not the one that gathers more Mg. Binding energies in other hosts, and the charge levels, are unchecked."], "members": [{"member": "diamond", "r²SCAN": 2.78, "HSE06": 2.72, "dielectric-dependent r²SCAN hybrid": 2.79}, {"member": "Si", "r²SCAN": 0.56, "HSE06": 0.53, "dielectric-dependent r²SCAN hybrid": 0.56}, {"member": "Ge", "note": "Its record lists doubts.", "r²SCAN": 0.45, "HSE06": 0.44, "dielectric-dependent r²SCAN hybrid": 0.45}], "agreement": {"margin": 0.03, "all methods": {"on_each_member's_sign": {"agree": 3, "disagree": 0}, "on_each_pair's_order": {"agree": 3, "disagree": 0}}, "HSE06 against r²SCAN": {"on_each_member's_sign": {"agree": 3, "disagree": 0}, "on_each_pair's_order": {"agree": 3, "disagree": 0}, "mean_difference": -0.0333, "mean_absolute_difference_as_percent_of_the_mean_size": 2.6, "mean_absolute_difference_in_changes_between_members_as_percent_of_their_mean_size": 2.1}, "dielectric-dependent r²SCAN hybrid against r²SCAN": {"on_each_member's_sign": {"agree": 3, "disagree": 0}, "on_each_pair's_order": {"agree": 3, "disagree": 0}, "mean_difference": 0.00333, "mean_absolute_difference_as_percent_of_the_mean_size": 0.3, "mean_absolute_difference_in_changes_between_members_as_percent_of_their_mean_size": 0.4}}}]}